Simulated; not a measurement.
{"formula": "Li2NpTe3", "space_group": "C2/m", "property": "band gap", "method": {"name": "HSE06, without phonons or spin–orbit coupling", "program": "dft", "known_error": "We have no test on such magnets, and in our tests on four magnetic dioxides of actinides HSE06 missed the measured gap by 0.3 eV on average."}, "notes": ["Spin–orbit coupling, which is left out, splits a partly filled f shell, and may change this gap markedly.", "Coordinates of k are in the reciprocal axes of the conventional cell.", "The remaining notes are on the crystal's structure and ground state.", "A partly filled 5f shell has several states in r²SCAN, and a calculation can end in one that is up to 0.1 eV per atom above the lowest, with another gap and another ranking of the magnetic orders.", "The ground state's moments on neptunium are the spins alone, without the orbital moments that spin–orbit coupling brings. The real moments on neptunium, and their order, may be quite different, or they may vanish.", "r²SCAN+rVV10 can choose the wrong magnetic order, or give one to a crystal that really has none."], "structure": {"cell": {"a": 7.488, "b": 12.97, "c": 7.365, "beta": 109.79}, "sites": [["Li", "2a", 0, 0, 0], ["Li", "2d", 0, 0.5, 0.5], ["Li", "4g", 0, 0.3284, 0], ["Np", "4h", 0, 0.1661, 0.5], ["Te", "4i", 0.2483, 0, 0.7564], ["Te", "8j", 0.2488, 0.1678, 0.2483]], "relaxed_in": "r²SCAN+rVV10", "starting_structure": "a calculated one from the Alexandria database"}, "values": {"band_gap_eV": 1.42, "gap_type": "indirect", "valence_top_at": "zone-boundary point k = (0, 1, 0)", "conduction_bottom_at": "zone-boundary point k = (0, 1, 0.5)", "least_direct_gap_eV": 1.49, "least_direct_gap_at": "zone-boundary point k = (0, 1, 0)", "band_gap_with_spin_orbit_eV": null}, "ground_state": {"method": "r²SCAN+rVV10", "program": "dft", "energy_above_hull_meV_per_atom": 76, "band_gap_eV": 0.87, "band_gap_with_spin_orbit_eV": 0.68, "magnetic_order": "antiferromagnetic"}, "notes_on_the_results": {"notes": ["HSE06 with spin–orbit coupling isn't set up here for magnets. The change that the coupling makes in r²SCAN+rVV10 would leave a gap of 1.24 eV, but what it does to this partly filled shell there needn't hold in HSE06."]}, "run_times": {"this_property": ["HSE06 single point with band energies, 2 runs (12 atoms, 3×3×3 k-mesh, bands at 10 k-points, spin-polarised): 17 to 22 min each on 16 vCPUs (Intel Xeon).", "PBEsol+U single point, 2 runs (12 atoms, 8 k-points, spin-polarised): 50 s to 5.8 min each on 4 vCPUs (Intel Xeon).", "PBEsol+U search for the lowest filling of the orbitals (12 atoms, 8 k-points, spin-polarised, light settings): 7.5 min on 4 vCPUs (Intel Xeon).", "Together these used 11 vCPU-hours."]}}